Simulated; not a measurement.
{"series": "H that takes the H off one passivated site (at H183, a dangling bond on Si, backed by three C) in a stack of SiO₂ on the polar faces of 4H-SiC (model 3), by that H", "what_changes": "that H", "about": "These values are gathered from the members' own records, and the series may have further members that aren't given here. A pair of members is compared in the methods that have both. The methods disagree on it if two put it in opposite orders, each by more than any stated margin, and it's otherwise too close to tell if one is within that margin. Signs are counted likewise. A percentage is null where the mean size is within the margin. Agreement between methods doesn't show that they're right.", "quantities": [{"quantity": "the barrier from the start, in eV", "methods_and_checks": ["Plane-wave PAW DFT, with waves that fade out about a cutoff of 510 eV and end at 561, the one k-point (¼, ¼, ¼) and 0.01 eV of Gaussian smearing. A learned potential proposed each route, and r²SCAN and HSE06 each relaxed its ends and its elastic band, unless a member's note says otherwise. The other hybrids are single points on HSE06's path, and the other functionals on r²SCAN's. Each member has its own lowest route, so the partner atoms can differ, as well as what the series changes. A route has a start and an end. Each is this route's own local minimum, with the reactants or the products side by side, and their lowest form can lie well under it. A site alone was relaxed once from the clean stack's structure, with no search for lower forms. Against 10 measured activation energies of H₂'s reaction with dangling bonds and of the H's loss, with zero-point terms, HSE06 was 0.35 eV off on average (16% of their size). That missed our marks, but beat predicting no change between like cases. The others' mean misses were: HISS 0.36 eV (17%), r²SCAN 0.39 eV (18%). At the Si and Ge of a channel, its barriers counted from H₂ in the gas were on average 0.33 eV too low (21%), and its energies to free an H atom 0.48 eV too high (18%). Some of the measured barriers count from H₂ dissolved in the oxide, which could move that first error by 0.1 eV (6%) either way. Those are all in Si, SiGe, SiC or SiO₂, and no other material's, passivant's or step's energy was checked. For SiO₂ on the polar faces of 4H-SiC (model 3), the HSE06 barrier for holes from 4H-SiC into amorphous SiO₂, at its (0001) face, is 0.30 eV (11%) under the median of 4 laboratories' measurements, which span 1.1 eV. For SiO₂ on the polar faces of 4H-SiC (model 3), the HSE06 barrier for electrons from the valence edge of 4H-SiC into amorphous SiO₂, at its (0001) face, is 1.05 eV (18%) under one laboratory's measurement."], "members": [{"member": "H in a bond of the channel, with the charge +1", "note": "The step is Si–H + H in a bond of the channel → bare Si + H₂, in a cell of charge +1.", "HSE06": 1.1, "HISS": 1.28, "r²SCAN": 1.14}, {"member": "H in a bond of the channel, with the charge −1", "note": "The step is Si–H + H in a bond of the channel → bare Si + H₂, in a cell of charge −1. In HSE06 and r²SCAN H282 starts on Si172 alone, and not midway in a bond.", "HSE06": 1.6, "HISS": 1.78, "r²SCAN": 1.55}, {"member": "a proton on an anion", "note": "The step is Si–H + H on an anion → bare Si + H₂, in a cell of charge +1. In r²SCAN another route's start, with the reactants placed otherwise, lies 0.17 eV under this one's, so the barrier from there is that much higher.", "HSE06": 0.8, "HISS": 0.93, "r²SCAN": 0.72}], "agreement": {"margin": 0.05, "all methods": {"on_each_member's_sign": {"agree": 3, "disagree": 0}, "on_each_pair's_order": {"agree": 3, "disagree": 0}}, "HISS against HSE06": {"on_each_member's_sign": {"agree": 3, "disagree": 0}, "on_each_pair's_order": {"agree": 3, "disagree": 0}, "mean_difference": 0.163, "mean_absolute_difference_as_percent_of_the_mean_size": 14.0, "mean_absolute_difference_in_changes_between_members_as_percent_of_their_mean_size": 6.2}, "r²SCAN against HSE06": {"on_each_member's_sign": {"agree": 3, "disagree": 0}, "on_each_pair's_order": {"agree": 3, "disagree": 0}, "mean_difference": -0.03, "mean_absolute_difference_as_percent_of_the_mean_size": 4.9, "mean_absolute_difference_in_changes_between_members_as_percent_of_their_mean_size": 15.0}}}, {"quantity": "the reverse barrier, in eV", "methods_and_checks": ["Plane-wave PAW DFT, with waves that fade out about a cutoff of 510 eV and end at 561, the one k-point (¼, ¼, ¼) and 0.01 eV of Gaussian smearing. A learned potential proposed each route, and r²SCAN and HSE06 each relaxed its ends and its elastic band, unless a member's note says otherwise. The other hybrids are single points on HSE06's path, and the other functionals on r²SCAN's. Each member has its own lowest route, so the partner atoms can differ, as well as what the series changes. A route has a start and an end. Each is this route's own local minimum, with the reactants or the products side by side, and their lowest form can lie well under it. A site alone was relaxed once from the clean stack's structure, with no search for lower forms. Against 10 measured activation energies of H₂'s reaction with dangling bonds and of the H's loss, with zero-point terms, HSE06 was 0.35 eV off on average (16% of their size). That missed our marks, but beat predicting no change between like cases. The others' mean misses were: HISS 0.36 eV (17%), r²SCAN 0.39 eV (18%). At the Si and Ge of a channel, its barriers counted from H₂ in the gas were on average 0.33 eV too low (21%), and its energies to free an H atom 0.48 eV too high (18%). Some of the measured barriers count from H₂ dissolved in the oxide, which could move that first error by 0.1 eV (6%) either way. Those are all in Si, SiGe, SiC or SiO₂, and no other material's, passivant's or step's energy was checked. For SiO₂ on the polar faces of 4H-SiC (model 3), the HSE06 barrier for holes from 4H-SiC into amorphous SiO₂, at its (0001) face, is 0.30 eV (11%) under the median of 4 laboratories' measurements, which span 1.1 eV. For SiO₂ on the polar faces of 4H-SiC (model 3), the HSE06 barrier for electrons from the valence edge of 4H-SiC into amorphous SiO₂, at its (0001) face, is 1.05 eV (18%) under one laboratory's measurement."], "members": [{"member": "H in a bond of the channel, with the charge +1", "note": "The step is Si–H + H in a bond of the channel → bare Si + H₂, in a cell of charge +1.", "HSE06": 1.06, "HISS": 1.12, "r²SCAN": 1.05}, {"member": "H in a bond of the channel, with the charge −1", "note": "The step is Si–H + H in a bond of the channel → bare Si + H₂, in a cell of charge −1. In HSE06 and r²SCAN H282 starts on Si172 alone, and not midway in a bond.", "HSE06": 0.93, "HISS": 1.01, "r²SCAN": 0.91}, {"member": "a proton on an anion", "note": "The step is Si–H + H on an anion → bare Si + H₂, in a cell of charge +1. In r²SCAN another route's start, with the reactants placed otherwise, lies 0.17 eV under this one's, so the barrier from there is that much higher.", "HSE06": 0.45, "HISS": 0.53, "r²SCAN": 0.47}], "agreement": {"margin": 0.05, "all methods": {"on_each_member's_sign": {"agree": 3, "disagree": 0}, "on_each_pair's_order": {"agree": 3, "disagree": 0}}, "HISS against HSE06": {"on_each_member's_sign": {"agree": 3, "disagree": 0}, "on_each_pair's_order": {"agree": 3, "disagree": 0}, "mean_difference": 0.0733, "mean_absolute_difference_as_percent_of_the_mean_size": 9.0, "mean_absolute_difference_in_changes_between_members_as_percent_of_their_mean_size": 3.3}, "r²SCAN against HSE06": {"on_each_member's_sign": {"agree": 3, "disagree": 0}, "on_each_pair's_order": {"agree": 3, "disagree": 0}, "mean_difference": -0.00333, "mean_absolute_difference_as_percent_of_the_mean_size": 2.0, "mean_absolute_difference_in_changes_between_members_as_percent_of_their_mean_size": 6.6}}}, {"quantity": "the reaction energy, in eV", "methods_and_checks": ["Plane-wave PAW DFT, with waves that fade out about a cutoff of 510 eV and end at 561, the one k-point (¼, ¼, ¼) and 0.01 eV of Gaussian smearing. A learned potential proposed each route, and r²SCAN and HSE06 each relaxed its ends and its elastic band, unless a member's note says otherwise. The other hybrids are single points on HSE06's path, and the other functionals on r²SCAN's. Each member has its own lowest route, so the partner atoms can differ, as well as what the series changes. A route has a start and an end. Each is this route's own local minimum, with the reactants or the products side by side, and their lowest form can lie well under it. A site alone was relaxed once from the clean stack's structure, with no search for lower forms. Against 10 measured activation energies of H₂'s reaction with dangling bonds and of the H's loss, with zero-point terms, HSE06 was 0.35 eV off on average (16% of their size). That missed our marks, but beat predicting no change between like cases. The others' mean misses were: HISS 0.36 eV (17%), r²SCAN 0.39 eV (18%). At the Si and Ge of a channel, its barriers counted from H₂ in the gas were on average 0.33 eV too low (21%), and its energies to free an H atom 0.48 eV too high (18%). Some of the measured barriers count from H₂ dissolved in the oxide, which could move that first error by 0.1 eV (6%) either way. Those are all in Si, SiGe, SiC or SiO₂, and no other material's, passivant's or step's energy was checked. For SiO₂ on the polar faces of 4H-SiC (model 3), the HSE06 barrier for holes from 4H-SiC into amorphous SiO₂, at its (0001) face, is 0.30 eV (11%) under the median of 4 laboratories' measurements, which span 1.1 eV. For SiO₂ on the polar faces of 4H-SiC (model 3), the HSE06 barrier for electrons from the valence edge of 4H-SiC into amorphous SiO₂, at its (0001) face, is 1.05 eV (18%) under one laboratory's measurement."], "members": [{"member": "H in a bond of the channel, with the charge +1", "note": "The step is Si–H + H in a bond of the channel → bare Si + H₂, in a cell of charge +1.", "HSE06": 0.05, "HISS": 0.16, "r²SCAN": 0.09}, {"member": "H in a bond of the channel, with the charge −1", "note": "The step is Si–H + H in a bond of the channel → bare Si + H₂, in a cell of charge −1. In HSE06 and r²SCAN H282 starts on Si172 alone, and not midway in a bond.", "HSE06": 0.68, "HISS": 0.77, "r²SCAN": 0.64}, {"member": "a proton on an anion", "note": "The step is Si–H + H on an anion → bare Si + H₂, in a cell of charge +1. In r²SCAN another route's start, with the reactants placed otherwise, lies 0.17 eV under this one's, so the barrier from there is that much higher.", "HSE06": 0.34, "HISS": 0.4, "r²SCAN": 0.25}], "agreement": {"margin": 0.05, "all methods": {"on_each_member's_sign": {"agree": 2, "disagree": 0, "too_close_to_tell": 1}, "on_each_pair's_order": {"agree": 3, "disagree": 0}}, "HISS against HSE06": {"on_each_member's_sign": {"agree": 2, "disagree": 0, "too_close_to_tell": 1}, "on_each_pair's_order": {"agree": 3, "disagree": 0}, "mean_difference": 0.0867, "mean_absolute_difference_as_percent_of_the_mean_size": 24.3, "mean_absolute_difference_in_changes_between_members_as_percent_of_their_mean_size": 7.9}, "r²SCAN against HSE06": {"on_each_member's_sign": {"agree": 2, "disagree": 0, "too_close_to_tell": 1}, "on_each_pair's_order": {"agree": 3, "disagree": 0}, "mean_difference": -0.03, "mean_absolute_difference_as_percent_of_the_mean_size": 15.9, "mean_absolute_difference_in_changes_between_members_as_percent_of_their_mean_size": 20.6}}}]}